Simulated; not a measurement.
{"formula": "Sc4Zr2Sn3C3", "space_group": "C2/c", "property": "plasma frequency and Fermi velocity", "method": {"name": "r²SCAN", "program": "The DFT code and BoltzTraP2 26.3.1", "known_error": "In our tests on 28 metals, its plasma frequencies missed the measured ones by 13% in the median and were mostly too high, most of all in the magnets Fe and FeSn, at 1.7 and 2.6 times the measured."}, "notes": ["BoltzTraP2 interpolated the bands from 2736 irreducible k-points. The sums over the Fermi surface are at 300 K, without spin–orbit coupling. The plasma frequency is Drude's, unscreened. All electrons are taken to have one mean free path λ, which isn't calculated. Correlations that make electrons heavier are left out.", "The remaining notes are on the crystal's structure and ground state.", "r²SCAN puts grey tin, the reference for Sn, about 0.1 eV per atom too far below white tin, the metal (against the real difference in Mehl et al., arXiv:2010.07168). So a metal's formation energy can be about 0.1 eV too high for each Sn atom, as our fit to measured intermetallics also finds, with a wide scatter. That changes its energy above the hull only where elemental Sn is a competing phase."], "structure": {"cell": {"a": 10.12, "b": 5.844, "c": 15.119, "beta": 102.93}, "sites": [["Sc", "8f", 0.111, 0.0796, 0.0833], ["Sc", "8f", 0.2203, 0.0856, 0.4167], ["Zr", "8f", 0.0579, 0.4146, 0.918], ["Sn", "4e", 0, 0.9154, 0.25], ["Sn", "8f", 0.1653, 0.4181, 0.2492], ["C", "4c", 0.25, 0.25, 0], ["C", "8f", 0.0806, 0.2581, 0.5]], "relaxed_in": "r²SCAN", "starting_structure": "a calculated one from the Open Quantum Materials Database"}, "values": {"plasma_frequency_eV": 3.28, "rms_fermi_velocity_1e5_m_per_s": 5.03, "resistivity_times_mean_free_path_1e-16_ohm_m2": 25.8, "lowest_plasma_frequency_eV": 1.53, "highest_plasma_frequency_eV": 3.89, "resistivity_times_mean_free_path_along_best_axis_1e-16_ohm_m2": 18.8, "resistivity_times_mean_free_path_along_worst_axis_1e-16_ohm_m2": 104}, "ground_state": {"method": "r²SCAN", "program": "dft", "energy_above_hull_meV_per_atom": 3, "magnetic_order": "none"}, "notes_on_the_results": {"notes": ["The plasma frequency is 3.89 eV along b, 3.86 along a and 1.53 normal to the ab plane, with a root mean square of 3.28. On their own k-mesh, these sums have 0.30 states per eV and atom at the Fermi level.", "The resistivity times λ is 18.8 × 10⁻¹⁶ Ω m² along b, 18.8 along a and 104 normal to the ab plane, with a harmonic mean of 25.8."]}, "run_times": {"this_property": ["r²SCAN single point with band energies, 11 runs (24 atoms, 120 k-points): from 25 s (bands at 57 k-points) to 3.1 min (bands at 912 k-points) on 16 vCPUs (AMD EPYC), summing to 19 min.", "BoltzTraP2, band interpolation and Boltzmann transport, 5 runs (24 atoms, 8 bands): from 3 s (57 irreducible k-points) to 39 s (2,736 irreducible k-points) on 4 vCPUs (AMD EPYC), summing to 57 s.", "Together these used 5.1 vCPU-hours."]}}